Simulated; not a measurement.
{"formula": "LiAg2VSe4", "space_group": "I-42m", "property": "band gap", "method": {"name": "HSE06, without phonons or spin–orbit coupling, but for the values that name the coupling", "program": "dft", "known_error": "In our tests on nine compounds of Cu with an early transition metal, HSE06 was usually too wide, by 0.3 eV on average, and in two such oxides of Ag it was within 0.25."}, "notes": ["Coordinates of k are in the reciprocal axes of the conventional cell."], "values": {"band_gap_eV": 0.86, "gap_type": "indirect", "valence_top_at": "zone-boundary point k = (0.5, 0.5, 0)", "conduction_bottom_at": "zone-boundary point k = (0, 0, 1)", "least_direct_gap_eV": 1.33, "least_direct_gap_at": "zone-boundary point k = (0, 0, 1)", "band_gap_with_spin_orbit_eV": 0.85}, "structure": {"cell": {"a": 5.867, "c": 11.381}, "sites": [["Li", "2a", 0, 0, 0], ["Ag", "4d", 0, 0.5, 0.25], ["V", "2b", 0, 0, 0.5], ["Se", "8i", 0.2291, 0.2291, 0.3883]], "relaxed_in": "r²SCAN+rVV10", "starting_structure": "a calculated one from the Alexandria database"}, "ground_state": {"method": "r²SCAN+rVV10", "program": "dft", "energy_above_hull_meV_per_atom": 73, "band_gap_eV": 0.34, "magnetic_order": "none"}, "notes_on_the_results": {"notes": ["The gap with spin–orbit coupling is HSE06's, less the 0.01 eV that the coupling takes from the gap in r²SCAN on this structure."]}, "run_times": {"this_property": ["HSE06 single point with band energies (8 atoms, 75 k-points, bands at 4 k-points): 24 s on 16 vCPUs (AMD EPYC).", "HSE06 single point (8 atoms, 75 k-points): 19 s on 16 vCPUs (Intel Xeon).", "r²SCAN single point, 2 runs (8 atoms): 9 s (75 k-points) and 15 s (200 k-points) on 4 vCPUs (Intel Xeon).", "r²SCAN single point with band energies, 2 runs (8 atoms, 147 k-points): 8 s (bands at 7 k-points) and 20 s (bands at 71 k-points) on 4 vCPUs (Intel Xeon).", "r²SCAN+SOC single point with band energies (8 atoms, 75 k-points, with a search for the band edges over many further k-points): 22 s on 16 vCPUs (Intel Xeon).", "Together these used 21 vCPU-minutes.", "Of these, the runs added for a study of the band edges with spin–orbit coupling (methods run: r²SCAN, r²SCAN+SOC) used 9.3 vCPU-minutes.", "A calculation may also rest on runs that weren't added for it."]}}